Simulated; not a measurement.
{"formula": "V8Mn2Fe", "space_group": "C2/m", "property": "magnetic moments under pressure", "method": {"name": "r²SCAN, from cells of slightly less and more volume with the shape and atoms relaxed, at 0 K", "program": "dft", "known_error": "In our tests of r²SCAN on three strongly magnetic metals, the net moment's fall with pressure was within 12% of the measured one in two of them, but three times too small in YFe₂, and in 29 crystals whose d ln m/d ln V was 1 or more, another meta-GGA found no magnetic order in half, and typically differed by a factor of two in the rest."}, "notes": ["The remaining notes are on the crystal's structure and ground state.", "r²SCAN puts the magnetic metals Cr, Fe and Co too low in energy beside many of their compounds, so one that has been made can seem unstable, most of all where that element is among its competing phases.", "r²SCAN can give a metal moments that are too large, or that the real one lacks, and can choose the wrong order."], "structure": {"cell": {"a": 12.22, "b": 4.081, "c": 6.427, "beta": 121.09}, "sites": [["V", "4i", 0.0936, 0, 0.4534], ["V", "4i", 0.1808, 0, 0.9149], ["V", "4i", 0.3628, 0, 0.8143], ["V", "4i", 0.4525, 0, 0.2739], ["Mn", "4i", 0.2722, 0, 0.3656], ["Fe", "2a", 0, 0, 0]], "relaxed_in": "r²SCAN", "starting_structure": "a calculated one from the Alexandria database"}, "values": {"log_moment_slope_with_log_volume": null, "hydrostatic_bulk_modulus_GPa": null}, "ground_state": {"method": "r²SCAN", "program": "dft", "energy_above_hull_meV_per_atom": 21, "magnetic_order": "ferrimagnetic"}, "notes_on_the_results": {"notes": ["Under pressure the stress doesn't follow the strain smoothly, as happens near a transition, so the numbers that follow may be far off, and don't count as results. With 2% less and more volume (steps of 0.02 in ln V), and the shape and atoms relaxed, in the same magnetic order, the pressure changes by +2.18 and −1.10 GPa, which is a bulk modulus of 81.9 GPa. Each 1% of volume changes a by 0.57%, b by 0.17% and c by 0.42%, and the angles too. The integral of the spin density's size, which is 0.87 μB per atom, changes by −35.50% when squeezed and by +32.87% when stretched, so d ln m/d ln V is 17.09. The net moment changes by −0.022 and −0.074 μB per formula unit."]}, "run_times": {"this_property": ["r²SCAN relaxation in a fixed cell, 11 runs (11 atoms, 648 k-points, spin-polarised): from 52 s (3 steps) to 2.3 min (5 steps) on 16 vCPUs, summing to 16 min."]}}